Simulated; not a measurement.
{"series": "Wurtzites, in a cell of 48 formula units, as a film at 0% strain", "what_changes": "the host", "about": "These values are gathered from the members' own records, and the series may have further members that aren't given here. A pair of members is compared in the methods that have both. The methods disagree on it if two put it in opposite orders, each by more than any stated margin, and it's otherwise too close to tell if one is within that margin. Signs are counted likewise. A percentage is null where the mean size is within the margin. Agreement between methods doesn't show that they're right.", "quantities": [{"quantity": "the wurtzite phase's gap, in eV", "methods_and_checks": ["DFT, from structures that the learned potential PET-MAD proposed. Each semilocal functional has its own relaxations, and any other method is a single point on those of r²SCAN+rVV10. A film is a bulk cell, strained from its own composition's stress-free wurtzite phase. The gap counts a defect's level. The nearest checks against measurements follow. The HSE06 gap, against AlScN, AlBN, AlYN and ZnMgO films: 12% off on 13 values (mark 10%); the changes are 39% off; 7 of 8 go the right way. This missed our marks."], "members": [{"member": "AlN", "r²SCAN+rVV10": 4.89, "r²SCAN": 4.9, "PBEsol": 4.11, "LDA": 4.42, "HSE06": 5.63, "G₀W₀@r²SCAN": 6.42}, {"member": "GaN", "r²SCAN+rVV10": 2.37, "r²SCAN": 2.36, "PBEsol": 1.89, "LDA": 2.13, "HSE06": 3.26, "G₀W₀@r²SCAN": 3.6}, {"member": "ZnO", "r²SCAN+rVV10": 1.21, "r²SCAN": 1.26, "PBEsol": 0.72, "LDA": 0.81, "HSE06": 2.57, "G₀W₀@r²SCAN": 3.09}], "agreement": {"margin": 0.03, "all methods": {"on_each_member's_sign": {"agree": 3, "disagree": 0}, "on_each_pair's_order": {"agree": 3, "disagree": 0}}, "r²SCAN against r²SCAN+rVV10": {"on_each_member's_sign": {"agree": 3, "disagree": 0}, "on_each_pair's_order": {"agree": 3, "disagree": 0}, "mean_difference": 0.0167, "mean_absolute_difference_as_percent_of_the_mean_size": 0.8, "mean_absolute_difference_in_changes_between_members_as_percent_of_their_mean_size": 1.6}, "PBEsol against r²SCAN+rVV10": {"on_each_member's_sign": {"agree": 3, "disagree": 0}, "on_each_pair's_order": {"agree": 3, "disagree": 0}, "mean_difference": -0.583, "mean_absolute_difference_as_percent_of_the_mean_size": 20.7, "mean_absolute_difference_in_changes_between_members_as_percent_of_their_mean_size": 8.2}, "LDA against r²SCAN+rVV10": {"on_each_member's_sign": {"agree": 3, "disagree": 0}, "on_each_pair's_order": {"agree": 3, "disagree": 0}, "mean_difference": -0.37, "mean_absolute_difference_as_percent_of_the_mean_size": 13.1, "mean_absolute_difference_in_changes_between_members_as_percent_of_their_mean_size": 6.2}, "HSE06 against r²SCAN+rVV10": {"on_each_member's_sign": {"agree": 3, "disagree": 0}, "on_each_pair's_order": {"agree": 3, "disagree": 0}, "mean_difference": 0.997, "mean_absolute_difference_as_percent_of_the_mean_size": 35.3, "mean_absolute_difference_in_changes_between_members_as_percent_of_their_mean_size": 16.8}, "G₀W₀@r²SCAN against r²SCAN+rVV10": {"on_each_member's_sign": {"agree": 3, "disagree": 0}, "on_each_pair's_order": {"agree": 3, "disagree": 0}, "mean_difference": 1.55, "mean_absolute_difference_as_percent_of_the_mean_size": 54.8, "mean_absolute_difference_in_changes_between_members_as_percent_of_their_mean_size": 17.7}}}, {"quantity": "the barrier to uniform reversal by the layered hexagonal structure, in meV per formula unit", "methods_and_checks": ["DFT, from structures that the learned potential PET-MAD proposed. Each semilocal functional has its own relaxations, and any other method is a single point on those of r²SCAN+rVV10. A film is a bulk cell, strained from its own composition's stress-free wurtzite phase. A barrier is its top over the starting state, so it leaves out the larger climb from any lower structure on the way. Barriers have no measured values. The nearest checks against measurements follow, for r²SCAN+rVV10. The steepest slope of a uniform reversal's energy against its polarisation, in stress-free cells, against alloy films' coercive fields: 4.0 times as large on 9 values (mark 50%). This missed our marks. In clamped AlScN it's 6 times. Films switch by nuclei and moving walls. That slope's relative changes, against those of coercive fields: the changes are 39% off; 12 of 14 go the right way. This met our marks."], "members": [{"member": "AlN", "r²SCAN+rVV10": 434.9, "r²SCAN": 440.3, "PBEsol": 397.0, "LDA": 405.3, "HSE06": 431.1, "RPA@r²SCAN": 435.8}, {"member": "GaN", "r²SCAN+rVV10": 586.3, "r²SCAN": 577.3, "PBEsol": 559.0, "LDA": 587.4, "HSE06": 584.1, "RPA@r²SCAN": 597.7}, {"member": "ZnO", "r²SCAN+rVV10": 251.5, "r²SCAN": 249.1, "PBEsol": 247.0, "LDA": 268.8, "HSE06": 286.3, "RPA@r²SCAN": 278.1}], "agreement": {"margin": 2.0, "all methods": {"on_each_member's_sign": {"agree": 3, "disagree": 0}, "on_each_pair's_order": {"agree": 3, "disagree": 0}}, "r²SCAN against r²SCAN+rVV10": {"on_each_member's_sign": {"agree": 3, "disagree": 0}, "on_each_pair's_order": {"agree": 3, "disagree": 0}, "mean_difference": -2.0, "mean_absolute_difference_as_percent_of_the_mean_size": 1.3, "mean_absolute_difference_in_changes_between_members_as_percent_of_their_mean_size": 4.3}, "PBEsol against r²SCAN+rVV10": {"on_each_member's_sign": {"agree": 3, "disagree": 0}, "on_each_pair's_order": {"agree": 3, "disagree": 0}, "mean_difference": -23.2, "mean_absolute_difference_as_percent_of_the_mean_size": 5.5, "mean_absolute_difference_in_changes_between_members_as_percent_of_their_mean_size": 10.0}, "LDA against r²SCAN+rVV10": {"on_each_member's_sign": {"agree": 3, "disagree": 0}, "on_each_pair's_order": {"agree": 3, "disagree": 0}, "mean_difference": -3.73, "mean_absolute_difference_as_percent_of_the_mean_size": 3.8, "mean_absolute_difference_in_changes_between_members_as_percent_of_their_mean_size": 14.0}, "HSE06 against r²SCAN+rVV10": {"on_each_member's_sign": {"agree": 3, "disagree": 0}, "on_each_pair's_order": {"agree": 3, "disagree": 0}, "mean_difference": 9.6, "mean_absolute_difference_as_percent_of_the_mean_size": 3.2, "mean_absolute_difference_in_changes_between_members_as_percent_of_their_mean_size": 11.5}, "RPA@r²SCAN against r²SCAN+rVV10": {"on_each_member's_sign": {"agree": 3, "disagree": 0}, "on_each_pair's_order": {"agree": 3, "disagree": 0}, "mean_difference": 13.0, "mean_absolute_difference_as_percent_of_the_mean_size": 3.1, "mean_absolute_difference_in_changes_between_members_as_percent_of_their_mean_size": 7.7}}}, {"quantity": "the barrier on the lowest free path found, in meV per formula unit", "methods_and_checks": ["DFT, from structures that the learned potential PET-MAD proposed. Each semilocal functional has its own relaxations, and any other method is a single point on those of r²SCAN+rVV10. A film is a bulk cell, strained from its own composition's stress-free wurtzite phase. A barrier is its top over the starting state, so it leaves out the larger climb from any lower structure on the way. On a free path the rows of atoms needn't reverse in step, so its barrier depends on the cell's size. The main method is r²SCAN+rVV10. The other methods have only the saddle that is highest in the main one. Barriers have no measured values. The nearest checks against measurements follow, for r²SCAN+rVV10. The steepest slope of a uniform reversal's energy against its polarisation, in stress-free cells, against alloy films' coercive fields: 4.0 times as large on 9 values (mark 50%). This missed our marks. In clamped AlScN it's 6 times. Films switch by nuclei and moving walls. That slope's relative changes, against those of coercive fields: the changes are 39% off; 12 of 14 go the right way. This met our marks."], "members": [{"member": "AlN", "r²SCAN+rVV10": 95.9, "r²SCAN": 92.2, "PBEsol": 93.6, "LDA": 97.3, "HSE06": 93.0}, {"member": "GaN", "r²SCAN+rVV10": 128.0, "r²SCAN": 121.4, "PBEsol": 120.1, "LDA": 128.4, "HSE06": 119.5}, {"member": "ZnO", "r²SCAN+rVV10": 69.5, "r²SCAN": 63.7, "PBEsol": 61.4, "LDA": 69.4, "HSE06": 60.4}], "agreement": {"margin": 2.0, "all methods": {"on_each_member's_sign": {"agree": 3, "disagree": 0}, "on_each_pair's_order": {"agree": 3, "disagree": 0}}, "r²SCAN against r²SCAN+rVV10": {"on_each_member's_sign": {"agree": 3, "disagree": 0}, "on_each_pair's_order": {"agree": 3, "disagree": 0}, "mean_difference": -5.37, "mean_absolute_difference_as_percent_of_the_mean_size": 5.5, "mean_absolute_difference_in_changes_between_members_as_percent_of_their_mean_size": 5.0}, "PBEsol against r²SCAN+rVV10": {"on_each_member's_sign": {"agree": 3, "disagree": 0}, "on_each_pair's_order": {"agree": 3, "disagree": 0}, "mean_difference": -6.1, "mean_absolute_difference_as_percent_of_the_mean_size": 6.2, "mean_absolute_difference_in_changes_between_members_as_percent_of_their_mean_size": 9.9}, "LDA against r²SCAN+rVV10": {"on_each_member's_sign": {"agree": 3, "disagree": 0}, "on_each_pair's_order": {"agree": 3, "disagree": 0}, "mean_difference": 0.567, "mean_absolute_difference_as_percent_of_the_mean_size": 0.6, "mean_absolute_difference_in_changes_between_members_as_percent_of_their_mean_size": 2.6}, "HSE06 against r²SCAN+rVV10": {"on_each_member's_sign": {"agree": 3, "disagree": 0}, "on_each_pair's_order": {"agree": 3, "disagree": 0}, "mean_difference": -6.83, "mean_absolute_difference_as_percent_of_the_mean_size": 7.0, "mean_absolute_difference_in_changes_between_members_as_percent_of_their_mean_size": 10.6}}}, {"quantity": "the polarisation that reverses by the layered hexagonal structure, in μC/cm²", "methods_and_checks": ["DFT, from structures that the learned potential PET-MAD proposed. Each semilocal functional has its own relaxations, and any other method is a single point on those of r²SCAN+rVV10. A film is a bulk cell, strained from its own composition's stress-free wurtzite phase. The nearest checks against measurements follow, for r²SCAN+rVV10. The polarisation, against the remanent one of AlScN, AlBN, AlYN, AlGdN, GaScN and ZnMgO films: 7% off on 15 values (mark 10%); the changes are 37% off; 6 of 6 go the right way. This met our marks."], "members": [{"member": "AlN", "r²SCAN+rVV10": 134.9, "r²SCAN": 134.7, "PBEsol": 133.8, "LDA": 136.0}, {"member": "GaN", "r²SCAN+rVV10": 134.2, "r²SCAN": 133.6, "PBEsol": 133.6, "LDA": 136.6}, {"member": "ZnO", "r²SCAN+rVV10": 85.5, "r²SCAN": 84.9, "PBEsol": 85.6, "LDA": 88.1}], "agreement": {"margin": 0.3, "all methods": {"on_each_member's_sign": {"agree": 3, "disagree": 0}, "on_each_pair's_order": {"agree": 2, "disagree": 1}}, "r²SCAN against r²SCAN+rVV10": {"on_each_member's_sign": {"agree": 3, "disagree": 0}, "on_each_pair's_order": {"agree": 3, "disagree": 0}, "mean_difference": -0.467, "mean_absolute_difference_as_percent_of_the_mean_size": 0.4, "mean_absolute_difference_in_changes_between_members_as_percent_of_their_mean_size": 0.8}, "PBEsol against r²SCAN+rVV10": {"on_each_member's_sign": {"agree": 3, "disagree": 0}, "on_each_pair's_order": {"agree": 2, "disagree": 0, "too_close_to_tell": 1}, "mean_difference": -0.533, "mean_absolute_difference_as_percent_of_the_mean_size": 0.5, "mean_absolute_difference_in_changes_between_members_as_percent_of_their_mean_size": 2.4}, "LDA against r²SCAN+rVV10": {"on_each_member's_sign": {"agree": 3, "disagree": 0}, "on_each_pair's_order": {"agree": 2, "disagree": 1}, "mean_difference": 2.03, "mean_absolute_difference_as_percent_of_the_mean_size": 1.7, "mean_absolute_difference_in_changes_between_members_as_percent_of_their_mean_size": 3.0}}}]}